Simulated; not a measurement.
{"formula": "MgSn2O5", "space_group": "Cmcm", "property": "quasiparticle band gap", "method": {"name": "G₀W₀ from r²SCAN, without phonons or spin–orbit coupling, but for the values that name the coupling", "program": "dft", "known_error": "In our tests on 25 oxides such as SnO₂, CaO and LaAlO₃, G₀W₀ from r²SCAN missed 12 measured band gaps by 0.4 eV on average, either way, and lay 0.3 above 13 edges of absorption."}, "notes": ["For the gap with spin–orbit coupling, each band edge is moved as the coupling moves it in r²SCAN.", "Excitons absorb light below this gap: by some tens of meV in a covalent semiconductor, by up to several tenths of an eV in an oxide, and by 1 to 4 eV where molecular ions or separate groups, such as NO₂⁻ or VO₄³⁻, hold them.", "The DFT code gives the quasiparticle levels, and our own scripts extrapolate them in plane waves and k-points and interpolate them onto a denser mesh of k-points.", "Coordinates of k are in the reciprocal axes of the conventional cell."], "structure": {"cell": {"a": 3.941, "b": 10.319, "c": 10.214}, "sites": [["Mg", "4c", 0, 0.1877, 0.25], ["Sn", "8f", 0, 0.1356, 0.5666], ["O", "4c", 0, 0.7745, 0.25], ["O", "8f", 0, 0.0516, 0.1151], ["O", "8f", 0, 0.3059, 0.0642]], "relaxed_in": "r²SCAN", "starting_structure": "a calculated one from the Materials Project"}, "values": {"band_gap_eV": 4.39, "gap_type": "indirect", "valence_top_at": "near k = (0.4, 1, 0)", "conduction_bottom_at": "Γ", "least_direct_gap_eV": 4.55, "least_direct_gap_at": "Γ", "numerical_error_eV": 0.08, "quasiparticle_weight_at_valence_top": 0.78, "quasiparticle_weight_at_conduction_bottom": 0.84, "gap_between_the_same_states_in_r²SCAN_eV": 2.63, "gap_between_the_same_states_with_bare_exchange_eV": 11.5, "band_gap_with_spin_orbit_eV": 4.4, "least_direct_gap_with_spin_orbit_eV": 4.56}, "ground_state": {"method": "r²SCAN", "program": "dft", "energy_above_hull_meV_per_atom": 57, "band_gap_eV": 2.63, "band_gap_with_spin_orbit_eV": 2.63, "magnetic_order": "none"}, "notes_on_the_results": {"notes": ["On 24 k-points, with the screening and the empty bands cut off at 100 eV, G₀W₀'s gap is an unconverged 3.97 eV. Extrapolating the mesh, from 12 and 24 points, changes that by 0.00 eV. Extrapolating the basis, by runs with harder PAW files and cutoffs of up to 260 eV on a coarser mesh, and by a remainder that is fitted to higher cutoffs in small cells, changes it by +0.42 eV. An edge lies between the mesh's points, where the correction is interpolated. The numerical error is about ±0.08 eV, mostly from the basis.", "Spin–orbit coupling changes r²SCAN's gap by under 0.02 eV."]}, "run_times": {"this_property": ["G₀W₀@r²SCAN quasiparticle energies with their ground state, 5 runs (16 atoms): from 17 s (4 k-points, 540 bands, 100 eV screening cutoff) to 71 s (24 k-points, 540 bands, 100 eV screening cutoff) on 4 vCPUs, summing to 3.4 min.", "G₀W₀@r²SCAN quasiparticle energies with their ground state (16 atoms, 4 k-points, 2,061 bands, 260 eV screening cutoff): 46 s on 16 vCPUs (Intel Xeon).", "r²SCAN single point with band energies, 2 runs (16 atoms, 48 k-points): 5 s (bands at 9 k-points) and 5 s (bands at 2 k-points) on 4 vCPUs (Intel Xeon 6975P-C).", "r²SCAN+SOC single point with band energies (16 atoms, 48 k-points, with a search for the band edges over many further k-points): 4 s on one H100 GPU.", "Together these used 27 vCPU-minutes and 4 s of an H100."]}}